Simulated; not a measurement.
{"formula": "GaPSe4", "space_group": "I-4", "property": "band gap under pressure", "method": {"name": "r²SCAN+rVV10, from cells of slightly less and more volume with the shape and atoms relaxed, at 0 K", "program": "dft", "known_error": "In our tests of r²SCAN on nine mostly stiff crystals without moments, the gap's dE/d ln V was on average 1.0 eV from the measured one and its dE/dP 7 meV per GPa, though a soft crystal's error per GPa can be many times that."}, "notes": ["The remaining notes are on the crystal's structure and ground state.", "The gap in r²SCAN+rVV10 is typically 20 to 30% too narrow, by our tests."], "caution": "Some of these results are doubtful; see the notes after them.", "values": {"gap_slope_with_pressure_meV_per_GPa": -126, "gap_slope_with_log_volume_eV": 3.09, "least_direct_gap_slope_with_log_volume_eV": 0.14, "hydrostatic_bulk_modulus_GPa": 24.6}, "structure": {"cell": {"a": 5.757, "c": 9.322}, "sites": [["Ga", "2a", 0, 0, 0], ["P", "2c", 0, 0.5, 0.25], ["Se", "8g", 0.2216, 0.2583, 0.3746]], "relaxed_in": "r²SCAN+rVV10", "starting_structure": "a calculated one from the Open Quantum Materials Database"}, "ground_state": {"method": "r²SCAN+rVV10", "program": "dft", "energy_above_hull_meV_per_atom": 0, "band_gap_eV": 1.64, "magnetic_order": "none"}, "notes_on_the_results": {"notes": ["With 2% less and more volume (steps of 0.02 in ln V), and the shape and atoms relaxed, the pressure changes by +0.53 and −0.46 GPa, which is a bulk modulus of 24.6 GPa. Each 1% of volume changes a by 0.54% and c by −0.08%.", "The r²SCAN+rVV10 gap changes by −61 meV when squeezed and by +63 meV when stretched, so dE/d ln V is 3.09 eV and dE/dP is −125.5 meV per GPa.", "The least direct gap changes by −2 meV when squeezed and by +3 meV when stretched, so its dE/d ln V is 0.14 eV and its dE/dP is −5.6 meV per GPa.", "A slope of under 1 eV in the volume is within the method's error, so even its sign is unsure."]}, "run_times": {"this_property": ["r²SCAN+rVV10 relaxation in a fixed cell, 5 runs (6 atoms, 245 k-points): from 9 s (2 steps) to 12 s (3 steps) on 16 vCPUs (AMD EPYC), summing to 54 s.", "r²SCAN+rVV10 single point with band energies, 3 runs (6 atoms, 4×4×4 k-mesh, bands at 46 k-points): 9 to 12 s each on 4 vCPUs (AMD EPYC), summing to 33 s.", "Together these used 17 vCPU-minutes."]}}